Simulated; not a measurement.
{"formula": "Zr5Si3", "space_group": "P6_3/mcm", "property": "sound speeds, the Debye temperature, and rough estimates of the thermal conductivity", "method": {"name": "Christoffel's equation for sound, starting from the crystal as relaxed in LDA", "program": "dft", "run_in": "LDA", "by_quantity": ["Debye temperature, longitudinal speed of sound, transverse speed of sound: LDA, from the elastic constants"], "in_general": "The elastic constants, from strained cells in the ground state's own method, give the speeds and the Debye temperature. Cahill's model gives the conductivity of a glass, and Slack's formula a rough one for the crystal, with no scattering calculated and the anharmonicity guessed from Poisson's ratio. In our test on 51 measured crystals, with r²SCAN's elastic constants, Slack's was typically off by a factor of 2.6, either way. The ground state's own program gives the stresses. Our own scripts fit the elastic constants to them, and apply the published formulas."}, "structure": {"cell": {"a": 7.883, "c": 5.467}, "sites": [["Zr", "4d", "1/3", "2/3", 0], ["Zr", "6g", 0.2529, 0, 0.25], ["Si", "6g", 0.6104, 0, 0.25]], "relaxed_in": "LDA", "starting_structure": "a measured one from the Crystallography Open Database"}, "values": {"longitudinal_sound_speed_of_a_polycrystal_in_km/s": 6.56, "shear_sound_speed_of_a_polycrystal_in_km/s": 3.84, "Debye_mean_of_the_sound_speeds_in_km/s": 4.25, "highest_sound_speed_in_any_direction_in_km/s": 6.8, "lowest_sound_speed_in_any_direction_in_km/s": 3.69, "acoustic_impedance_of_a_polycrystal_in_MRayl": 40.0, "Debye_temperature_from_the_elastic_constants_in_K": 479, "least_lattice_thermal_conductivity_at_300_K_by_Cahill's_model_in_W/(m_K)": 0.98, "lattice_thermal_conductivity_at_300_K_by_Slack's_formula_in_W/(m_K)": null}, "notes_on_the_results": {"notes": ["Sound, from the elastic constants by the DFT code's LDA: in a polycrystal 6.56 km/s lengthwise and 3.84 in shear, from a bulk modulus of 143 GPa, a shear modulus of 89.7 GPa and a density of 6.10 g/cm³. Its acoustic impedance is 40.0 MRayl.", "The three waves' speeds in km/s are 6.80, 3.81 and 3.69 along a; 6.52, 3.69 and 3.69 along c. Over all directions they range from 3.69 to 6.80.", "Debye temperature: 479 K, from a mean speed of 4.25 km/s, which is over the single crystal's directions and weights the slowest waves most.", "Cahill's model gives 0.98 W/(m K) at 300 K for the conductivity that its lattice would have as a glass, which is roughly the least that it could have.", "In LDA it is a metal, whose electrons carry and scatter heat, so Slack's estimate is left out."]}, "run_times": {"this_calculation": ["LDA relaxation in a fixed cell for the elastic constants, 4 runs (16 atoms, 1,053 k-points): from 14 s to 2.9 min (both of those: 4 steps) on 16 vCPUs, summing to 5.9 min."]}}